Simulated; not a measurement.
{"formula": "CdCN2", "space_group": "R-3m", "property": "core-level shift in X-ray photoemission", "of": {"line": "Cd 3d", "reference": "cadmium, in space group 194"}, "method": {"name": "r²SCAN without spin–orbit coupling, with a core electron taken out of one atom in a supercell of 64 atoms, and the valence electrons relaxed (ΔSCF). Our own script subtracts the reference crystal's result", "program": "VASP 6.6.1, with our DFT code and pydefect 0.10.1 for a charged supercell's images", "known_error": "In our tests on 31 lines of mostly covalent crystals with a gap and no oxygen or halogen, it missed the measured shifts by 0.3 eV on average, usually too high, and by about 0.9 in diamond, AlN and ZnS, while in ionic oxides most shifts were about 1 eV too high."}, "notes": ["The hole leaves the supercell charged. The screening part includes a correction of +0.55 eV for its periodic images, with the electrons' permittivity of 3.2 to 6.0 that our DFT code gives in r²SCAN.", "Counted from the valence band's top, as the known error's measurements of such crystals are too, a shift tells as much of that top as of the atom's charge. Counted from the Fermi level, as most spectra are, the line would lie higher by up to that top's real distance from the conduction band. The top is r²SCAN's, whose error differs between kinds of state, so a small shift between two crystals with unlike tops may be the functional's.", "A positive shift is a higher binding energy than the reference's. The initial-state part is from the level's depth in the ground state, and the screening part is positive where the hole is screened less well than in the reference. Satellites, vibrations and surfaces are left out.", "The level's depth is from the crystal's own cell, and the screening part from two runs of the supercell with the same settings, with the hole and without. There the hole's atom is a species of its own, and the others may have softer PAW files.", "The reference was calculated at its measured structure.", "The remaining notes are on the crystal's structure and ground state.", "The gap in r²SCAN is typically 20 to 30% too narrow, by our tests."], "values": {"binding_energy_from_the_valence_band_top_eV": 404.18, "binding_energy_shift_eV": -1.02, "initial_state_part_eV": -2.72, "screening_part_eV": 1.7, "counted_from": "the valence band's top", "reference_counted_from": "the Fermi level"}, "structure": {"cell": {"a": 3.547, "c": 14.548}, "sites": [["Cd", "3a", 0, 0, 0], ["C", "3b", 0, 0, 0.5], ["N", "6c", 0, 0, 0.4156]], "relaxed_in": "r²SCAN", "starting_structure": "a measured one from the Crystallography Open Database"}, "ground_state": {"method": "r²SCAN", "program": "our DFT code", "energy_above_hull_meV_per_atom": 0, "magnetic_order": "none"}, "run_times": {"this_property": ["Our DFT code, r²SCAN DFPT permittivity and Born charges with their ground state (4 atoms, 320 k-points): 42 s on 4 vCPUs (Intel Xeon).", "pydefect, image-charge correction: 2 s on 4 vCPUs (AMD EPYC).", "Its runs, timed or not, include those on its reference."]}}